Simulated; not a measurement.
{"formula": "Ru2WAl", "space_group": "P4/mmm", "property": "Mössbauer parameters", "of": {"nucleus": "99Ru"}, "method": {"name": "r²SCAN", "program": "dft", "known_error": "In our tests its isomer shifts missed 11 measured ones by 0.06 mm/s on average, of a range of 1.9."}, "notes": ["The parameters are for atoms at rest. Velocities are for the γ ray of 89.4 keV. The coupling is eQVzz, for the excited level's tabulated quadrupole moment Q of +231 mb (Stone, IAEA, INDC(NDS)-0833, 2021).", "The isomer shift is against Ru metal, from the density at the nucleus by a straight line that is fitted to the measured shifts of 11 sites. Four of those are complex ions, which we calculated in salts of our own choice. We haven't compared this nucleus's calculated couplings with measured ones.", "Spin–orbit coupling is left out, which can move the gradients at and beside W. In our tests it moved some heavy elements' by next to nothing, and Bi's in Bi₂Se₃ by over half."], "values": {"sites": {"Ru": {"isomer_shift_mm_per_s": -0.18, "quadrupole_coupling_mm_per_s": 0.23, "Vzz_1e21_V_per_m2": 2.95, "asymmetry": 0, "Vzz_axis": "along c"}}}, "structure": {"cell": {"a": 2.983, "c": 6.272}, "sites": [["Ru", "2g", 0, 0, 0.2608], ["W", "1c", 0.5, 0.5, 0], ["Al", "1d", 0.5, 0.5, 0.5]], "relaxed_in": "r²SCAN", "starting_structure": "a calculated one from the Alexandria database"}, "ground_state": {"method": "r²SCAN", "program": "dft", "energy_above_hull_meV_per_atom": 45, "magnetic_order": "none"}, "notes_on_the_results": {"notes": ["By Löwdin's projections, Ru's d orbitals hold 7.44 electrons, and dxy + dx²−y² − (dxz + dyz)/2 − dz² is +0.04, with z along the axis of Vzz. These counts move charge from anions to cations, so they compare only between sites with like neighbours, and to about 0.03 electron. A positive imbalance makes Vzz more positive, but uneven p orbitals, which aren't counted, often outweigh it."]}, "run_times": {"this_property": ["r²SCAN single point with electric field gradients (4 atoms, 17,496 k-points): 14 s on 16 vCPUs (AMD EPYC).", "r²SCAN single point with electric field gradients (4 atoms, 7,056 k-points): 16 s on 4 vCPUs (AMD EPYC).", "r²SCAN single point (4 atoms, 3,584 k-points): 14 s on 4 vCPUs (AMD EPYC).", "Together these used 5.7 vCPU-minutes."]}}